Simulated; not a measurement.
{"formula": "Ag2ZnSiSe4", "space_group": "I-4", "property": "point defect", "of": {"defect": "Se vacancy"}, "method": {"name": "HSE06 supercell at one k-point, with the atoms held where r²SCAN left them after a search in PBEsol, and corrected for its size", "program": "VASP 6.6.1, with our DFT code for the band gap and the permittivities, and pydefect 0.10.1 for the correction", "known_error": "Seven anion vacancies' levels were 0.5 eV from measured ones on average."}, "notes": ["Charges from +2 to 0 were calculated, in a supercell of 48 atoms whose images lie 10.9 Å apart. There, at one mean-value k-point, away from Γ, VASP relaxed seven defect structures with PBEsol, and then, with r²SCAN, the best at each charge that the defect held. A relaxation stops, often at its first step in the second functional, once it is predicted to gain under 4 meV more in the first or 8 meV in the second, and that gain is counted. One that runs out of steps may have up to 50 meV left. The size correction (after Kumagai and Oba) uses a static permittivity of 9.5 to 10.0 by axis.", "Only the nearest neighbours are listed, so longer bonds may be left out.", "The remaining notes are on the crystal's structure and ground state.", "r²SCAN puts Cu's and Ag's filled d levels too high, so such a compound's gap is typically 0.6 to 1.1 eV too narrow, and can close."], "caution": "Some of these results are doubtful; see the notes after them.", "structure": {"cell": {"a": 5.981, "c": 10.79}, "sites": [["Ag", "2a", 0, 0, 0], ["Ag", "2c", 0, 0.5, 0.25], ["Zn", "2b", 0, 0, 0.5], ["Si", "2d", 0, 0.5, 0.75], ["Se", "8g", 0.2096, 0.2645, 0.6295]], "relaxed_in": "r²SCAN", "starting_structure": "a calculated one, made by putting other elements into a structure from the Materials Project or the Crystallography Open Database and relaxing it with the learned potential PET-OMat"}, "values": {"host_band_gap_eV": 1.97, "stable_charges": null, "transition_levels": [{"charges": "+2/0", "above_valence_band_eV": 0.66, "below_conduction_band_eV": 1.31}]}, "ground_state": {"method": "r²SCAN", "program": "our DFT code", "energy_above_hull_meV_per_atom": 6, "magnetic_order": "none"}, "notes_on_the_results": {"notes": ["VASP then ran HSE06 on three of the defect's structures and on the perfect cell, with the atoms held. Those are the states that were stable in r²SCAN or might become so, and the hybrid hasn't tested any other charge. The valence-band top is the perfect cell's highest level, moved by r²SCAN's step from its k-point to the true top, and the gap of 2.0 eV is HSE06's by our DFT code.", "The study in r²SCAN has these doubts. A separate search, for the crystal's doping limits, found this defect lower, with a formation energy at the valence-band top of 3.55 eV at a charge of −1 and 5.44 eV at −2. So which charges are stable isn't settled, nor is any level or energy that this undercuts. The hybrid ran only on its structures, so a level beside a charge of −1 and −2 isn't settled here either.", "As the Fermi level rises through the gap, the defect's charge seems to go from +2 to 0. (+2/0) lies 0.66 eV above the valence-band top and 1.31 eV below the conduction-band bottom. It takes more than one electron at once (negative U), and there the charge +1 lies 0.30 eV higher. No negative state was found to be stable in the gap.", "Counting from the valence-band top, the study from r²SCAN's energies, in the same gap, has (+2/0) at 0.58 eV.", "At a charge of +2, its nearest Si (at first 2.29 Å away) moves about 0.95 Å outwards, its nearest Zn (at first 2.45 Å away) moves about 0.8 Å outwards, and its 2 nearest Ag (at first 2.64 to 2.69 Å away) move about 0.75 Å outwards. At a charge of 0, one Ag atom nearby moves 1.4 Å towards the site, and then has 1 Si at 2.51 Å, 1 Se at 2.87 Å and 1 Ag at 2.96 Å.", "No run was made at a negative charge, since the search stops where PBEsol shows no level of the defect's own for more electrons, so such a state isn't ruled out."]}, "run_times": {"this_property": ["Our DFT code, r²SCAN single point (8 atoms, 4×4×4 k-mesh): 10 s on 4 vCPUs (AMD EPYC).", "Our DFT code, HSE06 single point with band energies (8 atoms, 75 k-points, bands at 2 k-points): 57 s on 16 vCPUs (AMD EPYC).", "Our DFT code, r²SCAN single point with band energies (8 atoms, 5×5×5 k-mesh, bands at 4 k-points): 11 s on 4 vCPUs (AMD EPYC).", "Our DFT code, r²SCAN DFPT Γ-point phonons, permittivity and Born charges with their ground state (8 atoms, 128 k-points, further k-points of its own for the field's response): 70 s on 16 vCPUs (AMD EPYC).", "pydefect, finite-size charge corrections, 8 runs: 2 to 3 s each on 4 vCPUs (AMD EPYC), summing to 20 s.", "Its runs, timed or not, include those on the perfect crystal, and the semilocal search for the defect's structures."]}}